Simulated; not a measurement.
{"formula": "Sr6Te3SeS2", "space_group": "C2/m", "property": "band gap", "method": {"name": "HSE06, without phonons or spin–orbit coupling, but for the values that name the coupling", "program": "dft", "known_error": "In our tests on 150 semiconductors to which it gave 1 to 4 eV, HSE06 missed the measured gap by 0.3 eV on average, and was up to about 1 eV too narrow in ionic ones."}, "notes": ["HSE06's band edges were sought on its k-mesh, at points where the ground state's bands lie at or near their edges, and where its own levels pointed to a narrower gap. So a place that symmetry doesn't fix is usually taken from those bands, and is only rough.", "The change that spin–orbit coupling makes to the gap is from HSE06 made self-consistent with it.", "In our tests on 16 gaps under 4 eV, HSE06 with the coupling was 0.2 eV narrower than measured on average, and it can be 1 eV narrower in an ionic crystal.", "Coordinates of k are in the reciprocal axes of the conventional cell."], "structure": {"cell": {"a": 7.793, "b": 13.497, "c": 7.841, "beta": 109.35}, "sites": [["Sr", "4i", 0.2371, 0, 0.7283], ["Sr", "8j", 0.246, 0.3304, 0.7295], ["Te", "2a", 0, 0, 0], ["Te", "4g", 0, 0.3351, 0], ["Se", "2d", 0, 0.5, 0.5], ["S", "4h", 0, 0.1668, 0.5]], "relaxed_in": "r²SCAN+rVV10", "starting_structure": "a calculated one from the Alexandria database"}, "values": {"band_gap_eV": 2.44, "gap_type": "indirect", "valence_top_at": "Γ", "conduction_bottom_at": "zone-boundary point k = (0.5, 0.5, −0.5)", "least_direct_gap_eV": 3.04, "least_direct_gap_at": "near k = (0, 0.84, 0)", "band_gap_with_spin_orbit_eV": 2.18, "least_direct_gap_with_spin_orbit_eV": 2.94}, "ground_state": {"method": "r²SCAN+rVV10", "program": "dft", "energy_above_hull_meV_per_atom": 35, "band_gap_eV": 2.03, "band_gap_with_spin_orbit_eV": 1.79, "magnetic_order": "none"}, "run_times": {"this_property": ["HSE06 single point with band energies, 2 runs (12 atoms): 20 s (12 k-points, bands at 2 k-points) and 34 s (3×3×3 k-mesh, bands at 5 k-points) on 16 vCPUs (AMD EPYC).", "HSE06+SOC single point with band energies (12 atoms, 12 k-points, bands at 2 k-points): 73 s on 32 vCPUs (AMD EPYC).", "Together these used 53 vCPU-minutes."]}}